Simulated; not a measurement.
{"formula": "C16H28CoN10O10", "space_group": "P-1", "property": "orbital make-up of the electronic states", "method": {"name": "r²SCAN+rVV10, with Löwdin's projections of the states", "program": "our DFT code", "known_error": "In our tests on 61 crystals, our DFT code and VASP agreed within 0.05 eV on a centre and 1 point on a share nine times in ten, but another choice of orbitals often changes a share by 10 to 60% of itself, and typically moves a centre by 0.1 eV, or by 0.3 for an early metal's d and 0.7 for a metal's p."}, "notes": ["Our DFT code projects the states on free atoms' orbitals, made orthogonal by Löwdin's method, and our own script averages over energy, so counts and shares are approximate.", "A shell's centre is the mean energy of the middle 80% of its filled states, over all its element's atoms, and its marks are the means around their 10% and 90% points. Its count includes its share of the bonds, so a formally empty shell has one too.", "Energies are from the valence-band top, and states are counted down to −12 eV. A shell may have gaps between its marks, so its centre is a mean and needn't be a level. Weight in a distant band can pull a mark far out, and the centre too.", "The shares of the highest filled and the lowest empty state are means over any states that are degenerate with them. Those within 0.3 eV can differ, since a flatter band nearby can outweigh that state.", "The rest of the states lies in shells that aren't named, such as most elements' outer s, or in no orbital, as between the atoms. Most metals' empty p shells aren't projected on, so their neighbours' counts and shares take in part of that weight.", "The remaining notes are on the crystal's structure and ground state.", "Without a U, the gap in r²SCAN+rVV10 of a compound with moments on an open d shell can be several times too narrow.", "r²SCAN+rVV10 can choose the wrong magnetic order, or give one to a crystal that really has none."], "caution": "Some of these results are doubtful; see the notes after them.", "structure": {"cell": {"a": 7.48, "b": 8.971, "c": 9.062, "alpha": 95.72, "beta": 107.04, "gamma": 95.85}, "sites": [["Co", "1a", 0, 0, 0], ["C", "2i", 0.0702, 0.8582, 0.3107], ["C", "2i", 0.1411, 0.7916, 0.5823], ["C", "2i", 0.246, 0.0735, 0.3506], ["C", "2i", 0.2566, 0.6649, 0.5982], ["C", "2i", 0.2755, 0.0234, 0.4924], ["C", "2i", 0.4016, 0.6377, 0.7224], ["C", "2i", 0.435, 0.3138, 0.8609], ["C", "2i", 0.4512, 0.6012, 0.228], ["O", "2i", 0.0098, 0.5441, 0.8179], ["O", "2i", 0.1108, 0.2268, 0.057], ["O", "2i", 0.247, 0.9578, 0.9468], ["O", "2i", 0.3083, 0.3762, 0.8972], ["O", "2i", 0.4776, 0.1861, 0.892], ["N", "2i", 0.1173, 0.9696, 0.2377], ["N", "2i", 0.1629, 0.8866, 0.465], ["N", "2i", 0.2128, 0.5412, 0.4886], ["N", "2i", 0.3209, 0.4396, 0.5381], ["N", "2i", 0.4365, 0.498, 0.6796], ["H", "2i", 0.0294, 0.2421, 0.7421], ["H", "2i", -0.0078, 0.7447, 0.55], ["H", "2i", 0.0497, 0.3052, 0.1015], ["H", "2i", 0.0577, 0.4894, 0.2933], ["H", "2i", 0.1291, 0.5038, 0.8415], ["H", "2i", 0.1804, 0.2776, 0.9951], ["H", "2i", 0.1755, 0.8633, 0.6939], ["H", "2i", 0.3042, 0.1781, 0.3232], ["H", "2i", 0.3313, 0.9016, 0.0178], ["H", "2i", 0.3264, 0.0468, 0.9333], ["H", "2i", 0.364, 0.0701, 0.6081], ["H", "2i", 0.3242, 0.5355, 0.1455], ["H", "2i", 0.4088, 0.6806, 0.306], ["H", "2i", 0.4765, 0.703, 0.834]], "relaxed_in": "r²SCAN+rVV10", "starting_structure": "a measured one from the Crystallography Open Database"}, "values": {"filled_shells": {"Co 3d": {"electrons_per_atom": 7.2, "centre_eV": -1.79, "lower_mark_eV": -5.2, "upper_mark_eV": -0.1}, "C 2p": {"electrons_per_atom": 2.6, "centre_eV": -6.66, "lower_mark_eV": -10.7, "upper_mark_eV": -2.2}, "O 2p": {"electrons_per_atom": 4.9, "centre_eV": -5.26, "lower_mark_eV": -9.2, "upper_mark_eV": -2.6}, "N 2p": {"electrons_per_atom": 3.0, "centre_eV": -5.61, "lower_mark_eV": -10.3, "upper_mark_eV": -2.7}, "H 1s": {"electrons_per_atom": 0.5, "centre_eV": -7.85, "lower_mark_eV": -10.5, "upper_mark_eV": -5.3}}, "shares_within_0.3_eV_of_the_valence_band_top_percent": {"Co 3d": 93, "O 2p": 3, "C 2p": 2, "N 2p": 1, "the rest": 1}, "shares_within_0.3_eV_of_the_conduction_band_bottom_percent": {"Co 3d": 95, "O 2p": 3, "C 2p": 1, "the rest": 1}, "shares_of_the_highest_filled_state_percent": {"Co 3d": 91, "O 2p": 4, "C 2p": 3, "N 2p": 1, "the rest": 1}, "shares_of_the_lowest_empty_state_percent": {"Co 3d": 95, "O 2p": 3, "C 2p": 1, "the rest": 1}, "other_spins_edge_below_the_valence_band_top_eV": 0.67, "other_spins_edge_above_the_conduction_band_bottom_eV": 0.82, "top_and_bottom_have_opposite_spins": false}, "ground_state": {"method": "r²SCAN+rVV10", "program": "our DFT code", "energy_above_hull_meV_per_atom": 192, "magnetic_order": "ferromagnetic", "kind_of_order_is_decided_in_this_method": false}, "notes_on_the_results": {"notes": ["What a shell has below the lowest energy that is counted, as in the 2s bands of N, O and F, is left out, so its count can be short. That limit may run through a band here, so the marks and centres of C 2p, N 2p and H 1s may depend on it.", "The remaining notes are on the crystal's structure and ground state.", "Its volume ends 7% smaller than in the measured structure from which it began. The calculation leaves out thermal and zero-point expansion.", "The magnetic order is undecided, since the lowest states are too close to rank with confidence. The spins lie 7.5 Å or more apart and hardly couple, so they would be paramagnetic at all but the lowest temperatures."]}, "run_times": {"this_property": ["Our DFT code, r²SCAN+rVV10 single point with density of states (65 atoms, 36 k-points, 392-point k-mesh for the density of states, spin-polarised): 9.2 min on 16 vCPUs (Intel Xeon)."]}}